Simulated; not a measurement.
{"formula": "GaAs", "space_group": "F-43m", "property": "point defect", "of": {"defect": "F on As's site"}, "method": {"name": "DD-RSH-CAM supercell at one k-point, with the atoms relaxed from where r²SCAN left them after a search in PBEsol, and corrected for its size, with r²SCAN's changes of energy in a larger supercell of 128 atoms", "program": "VASP 6.6.1, with our DFT code for the band gap and the permittivities, and pydefect 0.10.1 for the correction", "known_error": "This sort of defect wasn't checked systematically, but donors' levels deeper than 0.1 eV were 0.4 eV from measured ones on average, and anion vacancies' 0.2 eV; those tests had no larger supercell and no relaxation in the hybrid. This method failed a later check on impurities of many sorts, though it would have passed without the cases in Ge. It missed 6 of 24 measured levels, and we allowed at most a fifth. With each missed one put at a band edge, it was off by 19% of the gap on average, and a guess of mid-gap by 28%. That leaves out 82 more, which it hadn't settled or hadn't been run for. Of the 17 in hosts other than Ge it missed 3, and was off by 14%, against that guess's 25%."}, "notes": ["Only the nearest neighbours are listed, so longer bonds may be left out."], "caution": "Some of these results are doubtful; see the notes after them.", "structure": {"cell": {"a": 5.666}, "sites": [["Ga", "4a", 0, 0, 0], ["As", "4c", 0.25, 0.25, 0.25]], "relaxed_in": "r²SCAN", "starting_structure": "a measured one from the Crystallography Open Database"}, "values": {"host_band_gap_eV": 1.53, "stable_charges": [2, 0, -2], "transition_levels": [{"charges": "+2/0", "above_valence_band_eV": 0.61, "below_conduction_band_eV": 0.92}, {"charges": "0/-2", "above_valence_band_eV": 1.52, "below_conduction_band_eV": 0.01}]}, "ground_state": {"method": "r²SCAN", "program": "our DFT code", "energy_above_hull_meV_per_atom": 0, "magnetic_order": "none"}, "notes_on_the_results": {"notes": ["Charges from +2 to −4 were calculated, in a supercell of 54 atoms whose images lie 12.0 Å apart. There, at one mean-value k-point, away from Γ, VASP relaxed 24 defect structures with PBEsol, and then, with r²SCAN, the best at each charge that the defect held. A relaxation stops, often at its first step in the second functional, once it is predicted to gain under 4 meV more in the first or 8 meV in the second, and that gain is counted. One that runs out of steps may have up to 50 meV left. The size correction (after Kumagai and Oba) uses a static permittivity of 13.6.", "VASP then relaxed the perfect cell and seven of the defect's structures in DD-RSH-CAM, on the same lattice. The perfect cell's atoms hardly moved. The valence-band top is the perfect cell's highest level, moved by r²SCAN's step from its k-point to the true top, and the gap of 1.5 eV is DD-RSH-CAM's by our DFT code. DD-RSH-CAM's share of exact exchange falls from 100% at short range to 9% at long range, which is the inverse of the crystal's electronic permittivity, and is half way between at 0.4 Å.", "With r²SCAN, VASP also relaxed the states that are stable or nearly so in a larger supercell, of 128 atoms whose images lie 16.0 Å apart, and corrected them likewise. That changed their energies by −0.13 eV at +2, −0.08 eV at +1, −0.04 eV at 0, +0.17 eV at −1 and +0.10 eV at −2. DD-RSH-CAM wasn't run in that cell, and its energies at those charges are given the same changes.", "As the Fermi level rises through the gap, the defect's charge goes from +2 to 0, then −2. (+2/0) lies 0.61 eV above the valence-band top and 0.92 eV below the conduction-band bottom. It takes more than one electron at once (negative U), and there the charge +1 lies 0.19 eV higher. (0/−2) lies 1.52 eV above the valence-band top and 0.01 eV below the conduction-band bottom. It takes more than one electron at once (negative U), and there the charge −1 lies 0.12 eV higher.", "Counting from the valence-band top, the study from r²SCAN's energies, in HSE06's gap of 1.4 eV, has (+2/0) at 0.43 eV; (0/−2) at 1.27 eV. That puts (+2/0) 0.92 eV and (0/−2) 0.08 eV below HSE06's conduction-band bottom.", "At a charge of +2, it has 2 Ga at 2.03 to 2.07 Å, where As had 4 Ga at 2.45 Å (of which 2 Ga are now 3.42 to 3.48 Å away), and lies 0.8 Å off the site. At a charge of 0, it has 2 Ga at 2.03 Å, where As had 4 Ga at 2.45 Å (of which 2 Ga are now 2.99 Å away), and lies 1.1 Å off the site. At a charge of −2, it has 2 Ga at 1.99 Å, where As had 4 Ga at 2.45 Å (of which 2 Ga are now 2.91 Å away), and lies 1.4 Å off the site.", "The defect's own relaxation in DD-RSH-CAM gained 0.01 eV at +2, 0.01 eV at +1, 0.02 eV at 0, 0.03 eV at −1, 0.03 eV at −2, 0.37 eV at −3 and 0.03 eV at −4.", "The following capture's numbers are only for information, and aren't settled, since one of its two states isn't counted as stable. At a charge of +1 the defect can capture a hole from the valence-band top, which frees 0.79 eV. The atoms then move, by 4.3 amu^½ Å in mass-weighted distance, and give 0.46 eV to phonons, so the emission peaks at 0.33 eV. Of that relaxation, 0.05 eV is the correction for the cell's size, mostly for the ions' polarisation beyond it. The motion and its forces are only those within the cell. By the forces that set off that motion, the phonons' mean energy is 18 meV, and so the Huang–Rhys factor is 26. That makes the band 0.21 eV wide at half its height in the cold, and 0.37 eV at 300 K. The two states' parabolas cross 0.06 eV up, which is the classical barrier to capture without light. Any error in DD-RSH-CAM's gap passes into these energies. This capture is at the level (+2/+1), 0.79 eV above the valence-band top and 0.74 eV below the conduction-band bottom. That isn't among the levels above, since the state at a charge of +1 misses being stable by 0.19 eV where it comes nearest. In that state, with one unpaired electron and 33% of the atoms' spin on one Ga, it has 2 Ga at 2.01 to 2.08 Å, where As had 4 Ga at 2.45 Å (of which 2 Ga are now 3.09 to 3.25 Å away), and lies 0.8 Å off the site.", "That near the conduction-band bottom, and at so high a charge, (0/−2) may not lie in the gap at all, given the error of the correction for the cell's size.", "The functionals r²SCAN, HSE06 and DD-RSH-CAM agree that this defect can turn positive (a donor level), but not on whether it can also turn negative (an acceptor level): in r²SCAN and DD-RSH-CAM it is stable at a charge of +2, 0 and −2; in HSE06 at +2 and 0. A level counts here however deep it is, and needn't dope the crystal. Of the levels that can be compared, (+2/0) differs most: r²SCAN, HSE06 and DD-RSH-CAM put it 32%, 46% and 40% of the way up their gaps, and differ by 14% of the gap. These results aren't independent: each hybrid starts from r²SCAN's structures and spins and tries no other charge, and r²SCAN takes HSE06's band edges.", "The remaining notes are on the crystal's structure and ground state.", "At its size, the gap in r²SCAN is typically 20 to 40% too narrow, by our tests, and can be under half the real one."]}, "run_times": {"this_property": ["Our DFT code, r²SCAN DFPT permittivity and Born charges with their ground state (2 atoms, 8×8×8 k-mesh, further k-points of its own for the field's response): 8 s on 4 vCPUs (Intel Xeon).", "Our DFT code, RPA@r²SCAN dielectric matrix at one q-point with its ground state (2 atoms, 2×2×2 k-mesh, 408 empty bands, 150 eV screening cutoff): 3 s on 4 vCPUs (Intel Xeon).", "Our DFT code, DD-RSH-CAM single point (2 atoms, 7×7×7 k-mesh): 7 s on 16 vCPUs (Intel Xeon).", "Our DFT code, DD-RSH-CAM's screened stand-in single point with band energies (2 atoms, 7×7×7 k-mesh, bands at 1 k-point): 9 s on 16 vCPUs (Intel Xeon).", "Our DFT code, r²SCAN single point (2 atoms, 6×6×6 k-mesh): 3 s on 4 vCPUs (AMD EPYC).", "Our DFT code, HSE06 single point with band energies (2 atoms, 7×7×7 k-mesh, bands at 1 k-point): 8 s on 16 vCPUs (AMD EPYC).", "Our DFT code, r²SCAN single point with band energies (2 atoms, 7×7×7 k-mesh, bands at 4 k-points): 4 s on 4 vCPUs (AMD EPYC).", "Our DFT code, r²SCAN DFPT Γ-point phonons, permittivity and Born charges with their ground state (2 atoms, 8×8×8 k-mesh, further k-points of its own for the field's response): 16 s on 4 vCPUs (Intel Xeon).", "pydefect, finite-size charge corrections, 38 runs: 1 to 3 s each on 4 vCPUs, summing to 79 s.", "Its runs, timed or not, include those on the perfect crystal, and the semilocal search for the defect's structures."]}}